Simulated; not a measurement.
{"formula": "RbLiMoO4", "space_group": "Cc", "property": "surface energy and band edges", "of": {"face": "(1 0 0)", "terminations": ["half a plane of Rb, with O at 0.69 Å beneath it as cut", "half a plane of Rb, with LiO at 1.06 Å beneath it as cut"]}, "method": {"name": "r²SCAN on a slab", "program": "dft"}, "notes": ["Those differ slightly, which adds to the error of any difference between the runs, and can by itself fail a check.", "The cut leaves half of one plane on each side, and a face that ends in a whole plane can have very different values.", "The cut breaks 14.1 Rb–O (2.92 to 3.28 Å) and 3.5 Li–O (1.93 Å) bonds per nm², for the two new faces together.", "The slab's two sides differ, so its energy and stress are their means, and any pair of numbers is in the order of the terminations.", "The slab is bare and stoichiometric. A learned potential (PET-OMat) chose its cut.", "The remaining notes are on the crystal's structure and ground state.", "In a wide-gap oxide of Ti, V, Nb, Ta, Mo or W, the gap in r²SCAN is typically 0 to 15% below the measured edge of absorption, by our tests."], "caution": "Some of these results are doubtful; see the notes after them.", "values": {"mean_surface_energy_J_per_m2": null, "ionisation_energy_eV": null, "electron_affinity_eV": null}, "structure": {"cell": {"a": 9.717, "b": 5.668, "c": 10.034, "beta": 111.07}, "sites": [["Rb", "4a", 0, 0.2187, 0], ["Li", "4a", 0.1194, 0.2407, 0.3708], ["Mo", "4a", 0.2444, 0.2499, 0.7468], ["O", "4a", 0.1152, 0.0594, 0.7783], ["O", "4a", 0.2022, 0.4546, 0.2739], ["O", "4a", 0.236, 0.2118, 0.5693], ["O", "4a", 0.4243, 0.1851, 0.8661]], "relaxed_in": "r²SCAN", "starting_structure": "a calculated one from the Materials Project", "slab": {"atoms": 140, "thickness_A": 22.7, "surface_cell": {"a": 10.03, "b": 11.34, "gamma": 90.0}}}, "ground_state": {"method": "r²SCAN", "program": "dft", "energy_above_hull_meV_per_atom": 0, "magnetic_order": "none"}, "notes_on_the_results": {"notes": ["As cut, the slab has an electric field inside, from a polar cut or from charge that passes between its sides, and it wasn't relaxed. Another termination of this face needn't have one. Such a field tilts a slab's levels, and makes its energy depend on its thickness. So its figures are unreliable, and none is given as a value."], "on_the_method": {"known_error": "None applies, since it gives no value."}}, "run_times": {"this_property": ["The learned potential PET-OMat, first guess at the structure, which DFT may not use (14 atoms): 12 s on 4 vCPUs (AMD EPYC).", "The learned potential PET-OMat, screening and relaxations of candidate slabs, 5 runs (at most 128 atoms): from 98 s (1 face) to 15 min (15 faces) on 16 vCPUs (AMD EPYC), summing to 26 min.", "r²SCAN single point, 18 runs: from 9 s (28 atoms, 24 k-points) to 11 min (140 atoms, 30 k-points, cell with vacuum) on 16 vCPUs (AMD EPYC), summing to 37 min.", "r²SCAN single point, 3 runs (14 atoms): from 9 s to 17 s (both of those: 48 k-points) on 4 vCPUs, summing to 38 s.", "r²SCAN single point (14 atoms, 81 k-points): 37 s on 4 vCPUs (Intel Xeon Platinum 8175M).", "r²SCAN single point (56 atoms, 9 k-points, cell with vacuum): 4 s on one H100 GPU.", "r²SCAN single point, 2 runs: 17 s (28 atoms, 36 k-points) and 43 s (84 atoms, 6 k-points, cell with vacuum) on 16 vCPUs.", "r²SCAN relaxation in a fixed cell (56 atoms, 4 k-points, cell with vacuum, 6 steps): 2.2 min on 4 vCPUs (Intel Xeon Platinum 8259CL).", "r²SCAN relaxation in a fixed cell (84 atoms, 4 k-points, cell with vacuum, 5 steps): 42 s on 16 vCPUs (AMD EPYC).", "r²SCAN relaxation in a fixed cell, 2 runs (4 k-points, cell with vacuum): 50 s (84 atoms, 6 steps) and 2.4 min (140 atoms, 7 steps) on 16 vCPUs (AMD EPYC).", "r²SCAN single point with band energies, 2 runs (bands at 14 k-points, cell with vacuum): 1.8 min (84 atoms, 9 k-points) and 4.7 min (140 atoms, 6 k-points) on 16 vCPUs (AMD EPYC).", "r²SCAN single point with band energies, 2 runs (14 atoms, bands at 1 k-point): 10 s (24 k-points) and 10 s (30 k-points) on 4 vCPUs (Intel Xeon).", "HSE06 single point with band energies (14 atoms, 24 k-points, bands at 2 k-points): 16 s on 16 vCPUs (AMD EPYC).", "HSE06 single point (56 atoms, 4 k-points, cell with vacuum): 75 s on 16 vCPUs (AMD EPYC).", "r²SCAN single point, 4 runs (cell with vacuum): from 77 s (70 atoms, 8 k-points) to 12 min (70 atoms, 60 k-points) on 16 vCPUs (AMD EPYC), summing to 21 min.", "Together these used 26 vCPU-hours and 4 s of an H100.", "These runs were for 7 cuts of its faces together."]}}